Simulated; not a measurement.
{"formula": "RbCl4F", "space_group": "C2/c", "property": "electric field gradients and quadrupole couplings", "method": {"name": "r²SCAN+rVV10", "program": "dft", "known_error": "In our tests on 74 crystals, 83 quadrupole couplings of various elements lay typically 10% from the measured ones, and within 25% four times in five, though small ones can be far off."}, "notes": ["The gradients are for atoms at rest. Vzz is the tensor's principal value of largest size. A coupling is the size of eQVzz/h, for the isotope's tabulated quadrupole moment Q (Stone, IAEA, INDC(NDS)-0833, 2021). A site's number counts its element's sites in the structure's order.", "The remaining notes are on the crystal's structure and ground state.", "The gap of a halide in r²SCAN+rVV10 is typically 25 to 35% too narrow, by our tests."], "caution": "Some of these results are doubtful; see the notes after them.", "structure": {"cell": {"a": 4.893, "b": 11.74, "c": 11.044, "beta": 95.6}, "sites": [["Rb", "4e", 0, 0.1826, 0.25], ["Cl", "8f", 0.023, 0.1837, 0.9339], ["Cl", "8f", 0.2413, 0.0594, 0.6447], ["F", "4e", 0, 0.5677, 0.25]], "relaxed_in": "r²SCAN+rVV10", "starting_structure": "a calculated one from the Alexandria database"}, "values": {"sites": {"Rb": {"Vzz_1e21_V_per_m2": -3.53, "asymmetry": 0.93, "isotope": "87Rb", "quadrupole_coupling_size_MHz": 11.4, "highest_NQR_line_MHz": 6.46}, "Cl1": {"Vzz_1e21_V_per_m2": 43.6, "asymmetry": 0.04, "Vzz_axis": "towards a neighbouring Cl", "isotope": "35Cl", "quadrupole_coupling_size_MHz": 86.2, "highest_NQR_line_MHz": 43.1}, "Cl2": {"Vzz_1e21_V_per_m2": 60.0, "asymmetry": 0.04, "Vzz_axis": "along its bonds to Cl and F", "isotope": "35Cl", "quadrupole_coupling_size_MHz": 118, "highest_NQR_line_MHz": 59.3}, "F": {"Vzz_1e21_V_per_m2": -9.31, "asymmetry": 0.4}}}, "ground_state": {"method": "r²SCAN+rVV10", "program": "dft", "energy_above_hull_meV_per_atom": 36, "magnetic_order": "none"}, "notes_on_the_results": {"notes": ["By Löwdin's projections, Cl1's p orbital along the axis of Vzz holds 1.22 electrons, and the two across it 1.98 each on average; Cl2's p orbital along the axis of Vzz holds 1.00 electrons, and the two across it 1.98 each on average. These counts move charge from anions to cations, so they compare only between sites with like neighbours, and to about 0.03 electron. In our tests such counts followed large changes of a gradient, but not always those of about 10%.", "Where the asymmetry is near 1, Vzz's sign and axis say little.", "The remaining notes are on the crystal's structure and ground state.", "The crystal's relaxation began in space group P-1 with 12 atoms in the primitive cell, and ended within 0.03 Å of the higher symmetry of space group C2/c.", "The crystal's strongest bonds, judged by their lengths, formed layers before its relaxation, and now form a three-dimensional network."]}, "run_times": {"this_property": ["r²SCAN+rVV10 single point with electric field gradients (12 atoms, 140 k-points): 16 s on 16 vCPUs (Intel Xeon).", "r²SCAN+rVV10 single point (12 atoms, 140 k-points): 27 s on 16 vCPUs (Intel Xeon).", "Together these used 11 vCPU-minutes."]}}